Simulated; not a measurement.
{"formula": "WMo2Al", "space_group": "Ama2", "property": "surface energy and work function", "of": {"face": "(0 1 1)", "terminations": ["half a plane of Mo, with Mo2Al at 1.25 Å beneath it as cut", "half a plane of Mo, with WMoAl at 1.24 Å beneath it as cut"]}, "method": {"name": "r²SCAN on a slab", "program": "dft", "known_error": "In our r²SCAN tests, work functions were 0.2 eV too low on average and up to 0.7 (37 faces of 16 crystals), and five elements' mean surface energies within 21% of measurement; compounds' are untested."}, "notes": ["The surface stress is rough: in our test on one face of a metal, it went from 0.8 to 1.9 N/m with the mesh and the thickness.", "The cut leaves half of one plane on each side, and a face that ends in a whole plane can have very different values.", "The cut breaks 20.4 Mo–Al (2.76 to 2.77 Å), 20.4 Mo–Mo (3.03 to 3.05 Å), 16.3 W–Mo (2.48 to 3.05 Å) and 4.1 W–Al (2.78 Å) bonds per nm², for the two new faces together.", "The slab's two sides differ, so its energy and stress are their means, and any pair of numbers is in the order of the terminations.", "The slab is bare and stoichiometric. A learned potential (PET-OMat) chose its cut and starting positions, from which r²SCAN relaxed it, with its middle held. A reconstruction may have been missed, and no other thickness was tried.", "The values leave out spin–orbit coupling."], "values": {"mean_surface_energy_J_per_m2": 2.98, "work_function_eV": [4.21, 4.32], "mean_tensile_surface_stress_averaged_over_directions_N_per_m": 2.3, "outer_atoms_move_out_from_slab_middle_A": [{"Mo": -0.12}, {"Mo": -0.13}]}, "structure": {"cell": {"a": 4.931, "b": 7.024, "c": 7.024}, "sites": [["W", "4b", 0.25, 0.1237, 0], ["Mo", "4a", 0, 0, 0.3731], ["Mo", "4b", 0.25, 0.3746, 0.2506], ["Al", "4b", 0.25, 0.2483, 0.6247]], "relaxed_in": "r²SCAN", "starting_structure": "a calculated one from the Open Quantum Materials Database", "slab": {"atoms": 48, "thickness_A": 14.9, "surface_cell": {"a": 7.0, "b": 7.0, "gamma": 89.6}}}, "ground_state": {"method": "r²SCAN", "program": "dft", "energy_above_hull_meV_per_atom": 8, "magnetic_order": "none"}, "notes_on_the_results": {"notes": ["Another cut of this face gives 2.98 J/m², as the mean of its two sides."]}, "run_times": {"this_property": ["The learned potential PET-OMat, first guess at the structure, which DFT may not use (8 atoms): 9 s on 4 vCPUs (AMD EPYC).", "The learned potential PET-OMat, screening and relaxations of candidate slabs, 3 runs (at most 112 atoms): from 37 s (1 face) to 3.8 min (15 faces) on 16 vCPUs (AMD EPYC), summing to 5.5 min.", "r²SCAN relaxation in a fixed cell, 6 runs (cell with vacuum): from 45 s (24 atoms, 48 k-points, 8 steps) to 5.5 min (48 atoms, 36 k-points, 11 steps) on 16 vCPUs (Intel Xeon), summing to 14 min.", "r²SCAN single point, 11 runs: from 8 s (8 atoms, 1,694 k-points) to 3.8 min (48 atoms, 64 k-points, cell with vacuum) on 16 vCPUs, summing to 13 min.", "Together these used 8.7 vCPU-hours.", "These runs were for 6 cuts of its faces together."]}}